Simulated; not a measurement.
{"formula": "Sc6Zr2Ti", "space_group": "P4_2/mnm", "property": "orbital make-up of the electronic states", "method": {"name": "r²SCAN, with Löwdin's projections of the states", "program": "our DFT code", "known_error": "In our tests on 61 crystals, our DFT code and VASP agreed within 0.05 eV on a centre and 1 point on a share nine times in ten, but another choice of orbitals often changes a share by 10 to 60% of itself, and typically moves a centre by 0.1 eV, or by 0.3 for an early metal's d and 0.7 for a metal's p."}, "notes": ["Our DFT code projects the states on free atoms' orbitals, made orthogonal by Löwdin's method, and our own script averages over energy, so counts and shares are approximate.", "A shell's centre is the mean energy of the middle 80% of its filled states, over all its element's atoms, and its marks are the means around their 10% and 90% points. Its count includes its share of the bonds, so a formally empty shell has one too.", "Energies are from the Fermi level, and states are counted down to −17 eV. A shell may have gaps between its marks, so its centre is a mean and needn't be a level. Weight in a distant band can pull a mark far out, and the centre too.", "Densities of states are of both spins, and are converged to about 5%, except beside narrow peaks and in dips. Those at the Fermi level are averaged over about 0.1 eV, so beside a steep edge they take in its tail.", "The rest of the states lies in shells that aren't named, such as most elements' outer s, or in no orbital, as between the atoms. Most metals' empty p shells aren't projected on, so their neighbours' counts and shares take in part of that weight.", "The d shell of Sc is wide enough to take in part of the neighbours' states, so its weight in the filled states and at the Fermi level can be too high.", "The remaining notes are on the crystal's structure and ground state.", "r²SCAN can give a metal moments that are too large, or that the real one lacks, and can choose the wrong order."], "values": {"filled_shells": {"Sc 3d": {"electrons_per_atom": 1.8, "centre_eV": -0.99, "lower_mark_eV": -2.1, "upper_mark_eV": -0.2}, "Zr 4d": {"electrons_per_atom": 3.4, "centre_eV": -1.05, "lower_mark_eV": -2.2, "upper_mark_eV": -0.3}, "Ti 3d": {"electrons_per_atom": 2.8, "centre_eV": -0.95, "lower_mark_eV": -1.9, "upper_mark_eV": -0.3}}, "states_at_the_fermi_level_per_eV_per_atom": 1.12, "mean_states_per_eV_per_atom_in_ranges_from_the_fermi_level": {"−1.5 to 0 eV": 1.29, "−0.3 to 0 eV": 1.03, "0 to 0.3 eV": 1.16, "0 to 1.5 eV": 1.5}, "shares_at_the_fermi_level_percent": {"Sc 3d": 58, "Zr 4d": 16, "Ti 3d": 7, "the rest": 19}, "states_at_the_fermi_level_per_eV_per_atom_of_its_element": {"Sc 3d": 0.98, "Zr 4d": 0.81, "Ti 3d": 0.72}}, "structure": {"cell": {"a": 9.7, "c": 4.524}, "sites": [["Sc", "4f", 0.3393, 0.3393, 0], ["Sc", "8i", -0.002, 0.6764, 0], ["Zr", "4g", 0.3411, 0.6589, 0], ["Ti", "2a", 0, 0, 0]], "relaxed_in": "r²SCAN", "starting_structure": "a calculated one from the Alexandria database"}, "ground_state": {"method": "r²SCAN", "program": "our DFT code", "energy_above_hull_meV_per_atom": 88, "magnetic_order": "antiferromagnetic"}, "notes_on_the_results": {"notes": ["Within 1.5 eV of the Fermi level the density of states, per eV and atom and averaged over about 0.1 eV, is highest (1.88) at +0.45 eV. Within 1.5 eV of the Fermi level it is lowest (0.84) at −1.30 eV."]}, "run_times": {"this_property": ["Our DFT code, r²SCAN single point with density of states, 2 runs (18 atoms, 128 k-points, 735-point k-mesh for the density of states, spin-polarised): 2.5 to 6.6 min each on 16 vCPUs."]}}